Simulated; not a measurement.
{"formula": "Cs3RhF7", "space_group": "P4/mbm", "property": "magnetic ground state among collinear orders", "method": {"name": "r²SCAN", "program": "dft", "known_error": "On insulators without a U in our tests, it told rightly whether a magnet has a net moment or is an antiferromagnet in 124 of 135, missed measured ordered moments by 0.4 μB on average, and gave an order to 9 of 22 that really have none. Its competing phases and elements may have used any of our builds. Put on one zero, their energies agreed within 0.13 meV per atom in nine of ten, but about one magnetic run in fifty ended in another state."}, "notes": ["The moments are spins alone, and a site's is that within a sphere whose radius is about 0.4 of its atom's shortest bond. That holds only a third to three quarters of a 4d or 5d ion's spin.", "A label such as F2 counts that element's sites, in the structure's order."], "caution": "Some of these results are doubtful; see the notes after them.", "values": {"magnetic_order": "ferromagnetic", "kind_of_order_is_decided_in_this_method": false, "net_moment_μB_per_formula_unit": 1.0, "magnetisation_T": 0.052, "site_moments_μB": {"Rh": 0.58, "F2": 0.06}, "list_of_orders": [{"order": "spins opposed in half of the Rh–Rh pairs at 5.95 Å and none at 6.33 Å", "energy_meV_per_magnetic_atom": -0.1}, {"order": "spins opposed in half of the Rh–Rh pairs at 5.95 Å and all at 6.33 Å", "energy_meV_per_magnetic_atom": -0.1}, {"order": "spins opposed in all of the Rh–Rh pairs at 5.95 Å and all at 6.33 Å", "energy_meV_per_magnetic_atom": -0.1}, {"order": "spins opposed in all of the Rh–Rh pairs at 5.95 Å and none at 6.33 Å", "energy_meV_per_magnetic_atom": 0.0}, {"order": "parallel spins", "energy_meV_per_magnetic_atom": 0}]}, "structure": {"cell": {"a": 8.408, "c": 6.33}, "sites": [["Cs", "2a", 0, 0, 0], ["Cs", "4h", 0.188, 0.688, 0.5], ["Rh", "2d", 0, 0.5, 0], ["F", "2b", 0, 0, 0.5], ["F", "4g", 0.1599, 0.6599, 0], ["F", "8k", 0.386, 0.886, 0.2166]], "relaxed_in": "r²SCAN", "starting_structure": "a calculated one from the Alexandria database"}, "ground_state": {"method": "r²SCAN", "program": "dft", "energy_above_hull_meV_per_atom": 0}, "notes_on_the_results": {"notes": ["By their coarse meshes of k-points, the list's energies can be several meV off.", "The lowest orders that were compared lie within 1 meV per magnetic atom of each other, so in this method the crystal would order only below about 10 K, if at all, unless other pairs of spins couple more strongly.", "The magnetic order is undecided, since the lowest states are too close to rank with confidence. One of them has opposed spins and no net moment, and the values are for another.", "This is the lowest state found from seven collinear starts. The list's distances and energies, per Rh, are from rougher runs with fewer k-points, on the structure relaxed from parallel spins. The differences below zero are too small for those runs to tell, and the lowest had no final run. In the rougher runs, an opposed order at −0.1 meV per Rh has a gap in r²SCAN that is 0.06 eV wider than parallel spins'. The list leaves out further states, from 0.0 up.", "Without a U, the gap in r²SCAN of a compound with moments on an open d shell can be several times too narrow.", "The ground state leaves out spin–orbit coupling, which is strong on Rh, and can change or remove the moments, and with them the order and any gap."]}}